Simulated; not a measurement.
{"formula": "Cr3C", "space_group": "Pnma", "property": "phonon-limited electrical resistivity", "method": {"name": "An attempt at harmonic phonons and their coupling to the electrons by linear response in r²SCAN, without spin–orbit coupling, and then at the Boltzmann equation, whose result our own script scales to the converged plasma energy", "program": "dft", "known_error": "In our tests it gave 0.35 to 1.6 times the measured resistivities of 37 compounds, and typically 0.85 times."}, "notes": ["By Drude's formula, the resistivity is scaled from the plasma energy on the Fermi surface's mesh to the converged one. The mean free path isn't scaled, and its change with the mesh isn't given. With an eighth of the points on the mesh for the Fermi surface, the resistivity comes out within 1%, and the wire's differs by under 1%. The full mesh's density of states is within 3% of the converged one. The phonons' own mesh wasn't refined. At q = (0, 0.5, 0), q = (0, 0.5, 0.5), q = (0.5, 0.5, 0) and q = (0.5, 0.5, 0.5) in the reciprocal axes of the cell that is given, where a distortion would double the primitive cell, the phonons are merely interpolated, so an instability there could be missed.", "Spin fluctuations are left out, and if they are strong here they would add to the resistivity.", "The remaining notes are on the crystal's structure and ground state.", "r²SCAN puts the magnetic metals Cr, Fe and Co too low in energy beside many of their compounds, so one that has been made can seem unstable, most of all where that element is among its competing phases.", "r²SCAN can give a metal moments that are too large, or that the real one lacks, and can choose the wrong order."], "caution": "Some of these results are doubtful; see the notes after them.", "values": {"resistivity_300K_microohm_cm": null}, "structure": {"cell": {"a": 5.195, "b": 6.581, "c": 4.56}, "sites": [["Cr", "4c", 0.0272, 0.25, 0.1538], ["Cr", "8d", 0.1764, 0.0571, 0.6594], ["C", "4c", 0.3744, 0.25, 0.9326]], "relaxed_in": "r²SCAN", "starting_structure": "a calculated one from the Materials Project"}, "ground_state": {"method": "r²SCAN", "program": "dft", "energy_above_hull_meV_per_atom": 113, "magnetic_order": "ferrimagnetic"}, "notes_on_the_results": {"notes": ["No value is given. The ground state has moments, which a run in PBEsol didn't keep, and this calculation is of the crystal without them.", "The run's numbers follow all the same. They may be far off.", "The DFT code relaxed the crystal again in r²SCAN, where its volume is 1.9% smaller. Linear response gave its harmonic phonons and their coupling to the electrons, on a mesh that stands for a supercell 11 Å wide. The electrons' smearing of 0.4 eV, with which the phonons were calculated, can hide a weak charge-density wave. For the sums over the Fermi surface, the phonons and their coupling were interpolated onto a much denser mesh.", "By the Boltzmann equation, phonons give a perfect crystal 89.2 μΩ cm at 300 K, as the inverse of its mean conductivity. It is 79.2 along a, 75.6 along b and 129 along c.", "Carriers, in r²SCAN: a plasma energy of 2.84 eV, 0.78 states per eV per atom at the Fermi level, and a root mean square speed of 0.19 × 10⁶ m/s. The plasma energy is a root mean square over directions. It is 3.01 along a, 3.08 along b and 2.39 along c.", "Scattering: λ = 0.72, and λ_tr = 0.71 with each collision counted by how much it turns the current. Half of λ_tr comes from phonons under 28.6 meV. The lifetime, by Drude's formula, is 6.78 fs.", "In μΩ cm, the resistivity is 1207 λ_tr over the square of the plasma energy in eV, times 0.88 for how fully 300 K excites the phonons, and times 0.95 for the rest: the current favours the states that scatter least, and the bands change within kT of the Fermi level. With only the temperature and the phonons' excitation changed, as in Ziman's formula, it rises by 0.410% per K at 300 K, and falls to 7.31 μΩ cm at 77 K, where that formula errs high. Half of the resistivity at 77 K comes from phonons under 23.6 meV.", "The mean free path, weighted by the current, is 1.61 nm. That is so short that a real crystal's resistivity would begin to saturate, below this value. A square wire 8 nm wide along b, the best of three directions at right angles, would have 86.0 μΩ cm, if its walls scatter every electron diffusely. Wires in other directions may differ: in our two tests on cubic metals, they gave up to 7% more in NiAl, and about twice as much in ReO₃."]}, "run_times": {"this_property": ["r²SCAN single point (16 atoms, 72 k-points): 8 s on 4 vCPUs (Intel Xeon).", "r²SCAN single point (16 atoms, 560 k-points): 11 s on 16 vCPUs (Intel Xeon).", "r²SCAN relaxation (16 atoms, 240 k-points, 7 steps): 11 s on 16 vCPUs (AMD EPYC).", "r²SCAN DFPT electron–phonon coupling with its ground state, Boltzmann resistivity and Eliashberg equations (16 atoms, 216 k-points, 8-point q-mesh, 4,096-point fine k- and q-mesh): 82 min on 60 vCPUs (AMD EPYC).", "Together these used 82 vCPU-hours."]}}